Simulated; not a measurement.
{"formula": "NaB15", "space_group": "Imma", "property": "relaxed structure and ground state", "method": {"name": "optB86b-vdW", "program": "VASP 6.6.1", "in_general": "The crystal is relaxed with density functional theory in VASP, a plane-wave PAW code, using optB86b-vdW, a nonlocal van der Waals functional, with spin. DFT starts from a learned potential's guess (PET-MAD or PET-OMat) where that lies near the starting structure, and from the starting structure too where the guess goes far. A few collinear magnetic orders are tried wherever a moment survives, and the relaxation keeps the starting symmetry unless such an order lowers it. All this is at 0 K, for perfectly ordered crystals, without zero-point energy, spin–orbit coupling or a Hubbard U. VASP gives the energies, forces and stresses, and our own optimiser moves the atoms and the cell, with the stress corrected for the finite cutoff."}, "structure": {"cell": {"a": 5.841, "b": 10.286, "c": 8.434}, "sites": [["Na", "4e", 0, 0.25, 0.1618], ["B", "4e", 0, 0.25, 0.7537], ["B", "8h", 0, 0.102, 0.6523], ["B", "8h", 0, 0.1457, 0.8952], ["B", "8h", 0, 0.165, 0.4527], ["B", "16j", 0.1609, 0.0478, 0.3343], ["B", "16j", 0.2479, 0.0814, 0.5361]], "relaxed_in": "optB86b-vdW", "starting_structure": "a calculated one from the Materials Project", "before_relaxation": {"space_group": "Imma", "cell": {"a": 5.837, "b": 10.263, "c": 8.427}, "sites": [["Na", "4e", 0, 0.25, 0.1617], ["B", "4e", 0, 0.25, 0.7557], ["B", "8h", 0, 0.1026, 0.6514], ["B", "8h", 0, 0.1452, 0.8965], ["B", "8h", 0, 0.1648, 0.4522], ["B", "16j", 0.1605, 0.0471, 0.3343], ["B", "16j", 0.2473, 0.0815, 0.5357]]}}, "values": {"volume_Å3_per_atom": 7.92, "density_g_per_cm3": 2.43, "formation_energy_eV_per_atom": -0.064, "band_gap_eV": 0.0, "magnetic_order": "none"}, "notes_on_the_results": {"notes": ["Relaxed NaB₁₅: space group Imma, 32 atoms in the primitive cell, 7.92 Å³ per atom, 2.43 g/cm³", "Neighbours: Na has 16 B at 2.49 to 2.87 Å [4 more B at 3.20 Å]. B1 has 4 B (2 at 1.60 and 2 at 1.75 Å). B2 has 7 B (6 at 1.75 to 1.81 and 1 at 2.10 Å). B3 has 5 B (3 at 1.60 to 1.71 and 2 at 2.10 to 2.15 Å) and 1 Na at 2.49 Å. B4 has 6 B (1 at 1.75, 1 at 1.80 and 4 at 1.83 Å) and 1 Na at 2.60 Å. B5 has 6 B at 1.76 to 1.88 Å and 2 Na at 2.71 and 2.87 Å. B6 has 6 B at 1.71 to 1.83 Å and 1 Na at 2.82 Å. The shortest Na–Na distance is 3.28 Å.", "Formation energy: −0.064 eV per atom, from bcc Na (space group Im-3m) and α-rhombohedral B (space group R-3m).", "Magnetism: no moments survive from a start with parallel spins.", "Band gap (optB86b-vdW): none, as the valence and conduction bands overlap, by at least 0.09 eV. The density of states at the Fermi level, averaged over about 0.1 eV, is under 0.02 per eV per atom."]}, "run_times": {"this_calculation": ["The learned potential PET-MAD, first guess at the structure, which DFT may not use (32 atoms): 14 s on 4 vCPUs (Intel Xeon).", "VASP, optB86b-vdW single point, 2 runs (32 atoms): 65 s (192 k-points) and 70 s (24 k-points, spin-polarised, light settings) on 32 vCPUs.", "The learned potential PET-OMat, finite-difference Hessian to precondition DFT's relaxation (32 atoms): 12 s on 4 vCPUs (AMD EPYC).", "VASP, optB86b-vdW relaxation (32 atoms, 75 k-points, 4 steps): 2.6 min on 32 vCPUs (AMD EPYC).", "VASP, optB86b-vdW single point with band energies (32 atoms, 192 k-points, bands at 416 k-points): 5.9 min on 32 vCPUs (AMD EPYC).", "Together these used 5.8 vCPU-hours."]}}